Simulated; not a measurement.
{"material": "amorphous Ge₁₅S₈₅", "nominal_atomic_percent": {"Ge": 15.0, "S": 85.0}, "how_its_cells_were_made": "A learned potential (a NEP) cooled 6 melts of about 100 atoms (starting temperature 1200 K) at 0.7 K/ps, under 0.3 GPa, and another, PET-MAD, annealed them. VASP, in r²SCAN+rVV10 without spin, then relaxed each glass's atoms and volume at 0 K. The melts were cooled under a load, which was chosen to bring six trial glasses near their measured densities. So fast a quench leaves more disorder than a real glass has, and the composition may really crystallise or unmix.", "cell": "Number 4 of 6. One cell's values scatter about the glass's.", "atoms_in_the_cell": {"Ge": 15, "S": 85}, "structure": {"method": "A learned potential's quench, last relaxed in r²SCAN+rVV10 by our DFT code.", "cubic_cell_side_angstrom": 14.046, "positions_angstrom": {"Ge": [[12.37, 5.9, 2.96], [9.2, 11.47, 9.53], [5.82, 11.48, 8.25], [8.83, 0.23, 11.33], [12.4, 5.09, 13.74], [2.08, 1.67, 3.99], [10.48, 8.89, 7.77], [4.91, 7.6, 13.65], [4.39, 10.62, 1.04], [12.5, 12.65, 0.48], [2.68, 1.18, 0.61], [3.13, 10.6, 7.89], [4.71, 4.04, 5.19], [0.0, 13.78, 4.79], [0.4, 10.56, 5.74]], "S": [[4.14, 6.53, 10.61], [4.34, 12.07, 6.66], [1.39, 5.81, 4.11], [12.41, 9.69, 5.28], [7.91, 4.82, 2.66], [0.64, 0.5, 10.09], [2.44, 1.53, 9.95], [9.77, 9.35, 9.84], [3.84, 5.48, 6.72], [11.83, 0.64, 1.17], [0.11, 6.41, 5.57], [3.38, 2.55, 13.01], [4.44, 0.0, 1.41], [13.29, 1.94, 10.52], [3.67, 1.14, 11.52], [4.93, 9.47, 8.62], [6.92, 1.37, 10.97], [2.13, 2.8, 2.07], [1.69, 9.2, 6.95], [12.04, 13.21, 3.92], [7.95, 3.3, 4.29], [4.3, 10.92, 3.28], [2.52, 9.7, 0.18], [6.1, 9.27, 0.53], [11.67, 6.33, 9.4], [0.3, 12.58, 6.68], [7.55, 6.55, 3.45], [6.9, 4.09, 5.8], [2.33, 7.21, 9.91], [9.77, 10.7, 0.74], [0.45, 4.83, 11.27], [8.57, 12.32, 0.96], [4.75, 12.6, 14.03], [0.07, 1.94, 4.99], [5.44, 5.45, 0.05], [1.17, 13.99, 13.54], [3.93, 1.93, 5.24], [0.17, 10.25, 11.6], [1.9, 13.53, 3.63], [5.15, 8.09, 11.51], [7.95, 11.66, 7.66], [8.95, 7.64, 6.71], [3.25, 4.09, 8.13], [10.31, 5.16, 8.38], [0.23, 10.95, 9.6], [9.32, 1.39, 13.21], [12.74, 2.67, 8.67], [0.79, 6.9, 11.24], [12.01, 12.64, 12.35], [8.62, 6.32, 8.28], [1.6, 3.24, 7.28], [6.16, 0.47, 9.31], [13.96, 4.21, 8.1], [10.97, 4.47, 12.1], [2.92, 9.48, 3.72], [9.7, 6.11, 11.94], [0.42, 6.6, 2.44], [12.5, 7.34, 13.84], [11.01, 10.64, 6.46], [9.89, 0.56, 6.05], [6.66, 4.94, 12.57], [12.38, 7.71, 8.0], [7.48, 12.17, 2.72], [0.67, 12.38, 0.68], [2.86, 7.68, 0.43], [5.25, 12.76, 10.0], [11.63, 10.92, 1.62], [1.03, 10.28, 3.59], [12.46, 5.29, 5.11], [8.33, 5.97, 13.4], [10.01, 0.54, 9.45], [8.38, 12.09, 11.49], [10.66, 7.56, 0.71], [12.29, 10.6, 12.05], [11.37, 1.51, 13.42], [11.05, 7.71, 2.73], [10.94, 0.91, 4.41], [0.43, 4.34, 13.26], [10.98, 12.8, 9.18], [7.55, 0.11, 3.47], [2.08, 11.8, 9.51], [11.68, 4.24, 1.65], [4.6, 4.94, 3.12], [7.79, 0.03, 5.42], [5.3, 6.77, 3.5]]}}, "density": {"method": "The volume that VASP's r²SCAN+rVV10 gave after the learned potential's quench.", "known_error": "It was about 4% under the measured density in 32 chalcogenide glasses and films.", "g_per_cm3": 2.29}, "thermal_conductivity": {"method": "Calculated by the harmonic theory of Allen and Feldman, in r²SCAN+rVV10 without spin, by our plane-wave PAW DFT code. That relaxed the cell's atoms again at its volume, to 0.003 eV/Å, and found its force constants by perturbation theory, at 300 eV and Γ. They were interpolated to 4×4×4 wavevectors, with the long-ranged forces of the Born charges. A mode's diffusivity sums its couplings to the others by the heat flux, and we gave that sum's delta function a Gaussian's standard deviation of 0.64 meV, which is four spacings of the lower half of the modes. The modes have Bose–Einstein statistics, and the structure is frozen at every temperature. Anharmonicity, the long free paths of sound waves, any electrons' heat and a film's interfaces are left out.", "known_error": "It usually reads low, and it failed its check on changes. For about 35 chalcogenide glasses and films at room temperature, it gave a median of about 0.75 of the measured value, and 0.6 to 1.15 for eight in ten. Most bulk selenides read about 0.7, as did Ge₂Sb₂Te₅, the best-measured film, while one laboratory's films and two Te-rich glasses mostly read high. It followed the changes among bulk Ge–Ga–Se glasses, but among like tellurides it did worse than assuming none. Other temperatures are unchecked, and many such glasses soften or crystallise below 600 K.", "cautions": ["Some of these results are doubtful; see the notes after them."], "at_300_k_w_per_m_k": 0.155, "along_x_y_and_z_at_300_k_w_per_m_k": [0.169, 0.119, 0.175], "by_temperature_w_per_m_k": {"100 K": 0.133, "150 K": 0.144, "200 K": 0.15, "250 K": 0.153, "300 K": 0.155, "400 K": 0.157, "500 K": 0.157, "600 K": 0.158}, "notes_on_the_results": {"cautions": ["In this cell, some interpolated modes away from Γ are imaginary, and are left out."]}}, "dielectric_response": {"method": "Perturbation theory in r²SCAN+rVV10 by our DFT code, on one shifted k-point, with the ions' part from the harmonic modes at Γ. One soft mode can dominate that part in a cell.", "known_error": "These weren't checked against measurements, and defect levels in a quenched cell's gap can inflate them. In 99 chalcogenide cells the electronic constant was a median 6% above that of a method in VASP, and the static one 9%.", "electronic_dielectric_constant": 4.48, "static_dielectric_constant": 5.3, "mean_born_charges_e": {"Ge": 2.37, "S": -0.42}}, "run_times": ["r²SCAN+rVV10 relaxation, perturbation theory with a field and Allen–Feldman sums in our DFT code (100 atoms): 437 s on 16 vCPUs (AMD EPYC)."]}